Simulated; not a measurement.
{"formula": "Ca2Pd6Zn9", "space_group": "P6/mmm", "property": "plasma frequency and Fermi velocity", "method": {"name": "r²SCAN", "program": "The DFT code and BoltzTraP2 26.3.1", "known_error": "In our tests on 28 metals, its plasma frequencies missed the measured ones by 13% in the median and were mostly too high, most of all in the magnets Fe and FeSn, at 1.7 and 2.6 times the measured."}, "notes": ["BoltzTraP2 interpolated the bands from 366 irreducible k-points. The sums over the Fermi surface are at 300 K, without spin–orbit coupling. The plasma frequency is Drude's, unscreened. All electrons are taken to have one mean free path λ, which isn't calculated. Correlations that make electrons heavier are left out."], "structure": {"cell": {"a": 5.362, "c": 12.313}, "sites": [["Ca", "2e", 0, 0, 0.3282], ["Pd", "2c", "1/3", "2/3", 0], ["Pd", "4h", "1/3", "2/3", 0.33], ["Zn", "3g", 0.5, 0, 0.5], ["Zn", "6i", 0.5, 0, 0.1622]], "relaxed_in": "r²SCAN", "starting_structure": "a calculated one from the Alexandria database"}, "values": {"plasma_frequency_eV": 4.86, "rms_fermi_velocity_1e5_m_per_s": 7.31, "resistivity_times_mean_free_path_1e-16_ohm_m2": 16.5, "lowest_plasma_frequency_eV": 3.65, "highest_plasma_frequency_eV": 6.65, "resistivity_times_mean_free_path_along_best_axis_1e-16_ohm_m2": 10.3, "resistivity_times_mean_free_path_along_worst_axis_1e-16_ohm_m2": 23.7}, "ground_state": {"method": "r²SCAN", "program": "dft", "energy_above_hull_meV_per_atom": 103, "magnetic_order": "none"}, "notes_on_the_results": {"notes": ["The plasma frequency is 3.65 eV in the ab plane and 6.65 along c, with a root mean square of 4.86. On their own k-mesh, these sums have 0.31 states per eV and atom at the Fermi level.", "The resistivity times λ is 23.7 × 10⁻¹⁶ Ω m² in the ab plane and 10.3 along c, with a harmonic mean of 16.5."]}, "run_times": {"this_property": ["r²SCAN single point with band energies, 7 runs (17 atoms, 256 k-points): from 23 s (bands at 36 k-points) to 83 s (bands at 320 k-points) on 16 vCPUs (Intel Xeon), summing to 6.8 min.", "BoltzTraP2, band interpolation and Boltzmann transport, 4 runs (17 atoms, 6 bands): from 4 s (36 irreducible k-points) to 7 s (366 irreducible k-points) on 4 vCPUs (AMD EPYC), summing to 24 s.", "Together these used 1.8 vCPU-hours."]}}